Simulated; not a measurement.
{"formula": "Zr2CuAg", "space_group": "P4mm", "property": "optical response and colour of a metal", "method": {"name": "r²SCAN", "program": "dft", "known_error": "In our tests on 21 metals, its reflectance near 633 nm missed the measured one by 4 percentage points in the median, but by 19 to 28 in copper, TiN and AuAl₂, and in an earlier test by 38 in VN."}, "notes": ["The spectrum is that of independent particles, without local fields or spin–orbit coupling. The free electrons' damping isn't calculated, but taken as 0.1 eV. The transitions between bands are smeared by 0.1 eV, and their lifetimes, which would smooth peaks and dips, are left out.", "A reflectance is a flat surface's at normal incidence, and the colour is that of its mirror reflection in daylight. They and ε are means over polarisations. The film is free-standing and has that mean ε, and the sunlight is AM1.5G. The sphere is far smaller than the wavelength, and a value for a range is a mean over photon energy.", "r²SCAN puts the filled d bands of Cu and Ag too high, so any transitions from them begin too low, in a true metal by some tenths of an eV.", "The lowest plasmon is taken as the first energy at which ε₁ rises through zero with an ε₂ under 2, or under 5 if that zero is sharp. The strongest peak of energy loss can lie far higher. Over 8 eV ε₁ often grazes zero, so the plasmon can be many eV wide, and another zero could have counted. Its energy hasn't been tested against measurement."], "values": {"unscreened_plasma_energy_of_free_electrons_eV": 4.6, "least_unscreened_plasma_energy_over_polarisations_eV": 4.26, "polarisation_of_plasmon_and_onset": "across c", "lowest_plasmon_eV": 13.84, "interband_onset_eV": null, "reflectance_percent": {"450 nm": 63, "550 nm": 55, "633 nm": 55, "650 nm": 55}, "permittivity_at_633_nm": {"ε1": 5.8, "ε2": 27}, "interband_ε2": {"0.5 eV": 9.4, "0.75 eV": 11, "1 eV": 19, "1.25 eV": 23, "1.5 eV": 27, "2 eV": 27, "3 eV": 13, "5 eV": 7.7}, "colour_CIELAB": {"L*": 80, "a*": 1, "b*": -5, "C*": 5}, "sunlight_absorbed_by_an_opaque_piece_percent": 43, "daylight_through_a_10_nm_film_percent": 16, "width_of_hyperbolic_range_eV": 0.0, "absorption_of_a_small_sphere_in_water_um2_per_um3": {"400 to 700 nm": 11, "700 to 1350 nm": 4.3}, "mean_interband_ε2_from_800_to_2500_nm": 18}, "structure": {"cell": {"a": 3.384, "c": 6.525}, "sites": [["Zr", "1a", 0, 0, 0], ["Zr", "1b", 0.5, 0.5, 0.3023], ["Cu", "1a", 0, 0, 0.5303], ["Ag", "1b", 0.5, 0.5, 0.7427]], "relaxed_in": "r²SCAN", "starting_structure": "a calculated one from the Alexandria database"}, "ground_state": {"method": "r²SCAN", "program": "dft", "energy_above_hull_meV_per_atom": 38, "magnetic_order": "none"}, "notes_on_the_results": {"notes": ["The free electrons' plasma energy is 4.60 eV (4.8 across c and 4.3 along c). The plasmon is given for light polarised across c, where the crystal conducts best. That polarisation's ε₁ first rises through zero at 0.83 eV, but with an ε₂ of 20 that is too damped to count as a plasmon. The lowest zero that is sharp, or has little loss, is the plasmon at 13.84 eV.", "Up to 8 eV, the mean ε₂ of the transitions between bands has a local peak of 28 at 1.6 eV. For light polarised across c, the ε₂ of the transitions between bands is already over 1 at 0.3 eV, the lowest energy that is looked at, so no onset is given. A clear window, in which it stays under 1 just above the plasmon, is looked for only where the plasmon lies under 5 eV.", "At 633 nm, depending on the polarisation, it reflects 54% across c and 57% along c, a contrast of 3 points.", "The absorption of a small sphere of it in water has no strong, clear peak between 0.5 and 5 eV, but rises to 68 μm² per μm³ by 5 eV. The sphere's plasmon needs ε₁ near −3.5 and a small ε₂.", "From 3.39 eV to 3.88 eV, ε₁ is negative for one polarisation and positive for another, and that is the widest of several such stretches. But to count as hyperbolic it has to be larger in size than ε₂ in both, and no such range is 0.05 eV wide. Within that stretch it comes nearest at 3.76 eV, where ε is −3.9 + 8.9i across c and 1.8 + 13i along c."]}, "run_times": {"this_property": ["r²SCAN single point with independent-particle optics (4 atoms, 810 k-points, 405-point k-mesh for the optics, 65 bands, k·p interpolation between the k-points): 38 s on 4 vCPUs (AMD EPYC)."]}}